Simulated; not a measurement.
{"formula": "V(CO3)2", "space_group": "P2_1/c", "property": "surface energy and band edges", "of": {"face": "(0 0 1)", "terminations": ["O, with V at 0.35 Å beneath it as cut", "O, with C at 0.10 Å, O at 0.19 Å and O at 1.20 Å beneath it as cut"]}, "method": {"name": "r²SCAN+U (U = 1 eV on V) on a slab, with HSE06 for the band edges that are marked so", "program": "dft"}, "notes": ["The cut breaks 8.0 V–O (1.93 to 1.98 Å) and 4.0 C–O (1.30 Å) bonds per nm², for the two new faces together.", "The slab's two sides differ, so its energy and stress are their means, and any pair of numbers is in the order of the terminations.", "The slab is bare and stoichiometric. A learned potential (PET-OMat) chose its cut and starting positions, from which r²SCAN+U relaxed it, with its middle held.", "The remaining notes are on the crystal's structure and ground state.", "r²SCAN+U can choose the wrong magnetic order, or give one to a crystal that really has none.", "A U can give moments to a compound with one d electron that really has none, as it does the metal SrVO₃, and VO₂, whose ions really pair."], "caution": "Some of these results are doubtful; see the notes after them.", "values": {"mean_surface_energy_J_per_m2": null, "ionisation_energy_eV": null, "electron_affinity_eV": null}, "structure": {"cell": {"a": 4.556, "b": 5.454, "c": 9.163, "beta": 120.24}, "sites": [["V", "2a", 0, 0, 0], ["C", "4e", 0.331, 0.2306, 0.8251], ["O", "4e", 0.0717, 0.1941, 0.8376], ["O", "4e", 0.3093, 0.2043, 0.1863], ["O", "4e", 0.3654, 0.7021, 0.5449]], "relaxed_in": "r²SCAN+U (U = 1 eV on V)", "starting_structure": "a calculated one from the Alexandria database", "slab": {"atoms": 54, "thickness_A": 23.7, "surface_cell": {"a": 4.56, "b": 5.45, "gamma": 90.0}}}, "ground_state": {"method": "r²SCAN+U", "program": "dft", "energy_above_hull_meV_per_atom": 53, "magnetic_order": "ferromagnetic"}, "notes_on_the_results": {"notes": ["The slab, or the cell that it's set against, may not have kept the crystal's state of spins and orbitals, since the slab has under a quarter of that cell's gap. So its figures are unreliable, and none is given as a value.", "In the slab's middle, the orbitals that have a U started from the crystal's own filling. Near its faces they went on from a thinner slab's, which had started from that too. The free atoms were slightly shaken. Some or all of the outer V ions ended in another filling than the crystal's. The outer ions' other fillings weren't searched, and one may lie lower."], "on_the_method": {"known_error": "None applies, since it gives no value."}}, "run_times": {"this_property": ["The learned potential PET-OMat, first guess at the structure, which DFT may not use (18 atoms): 10 s on 4 vCPUs (AMD EPYC).", "The learned potential PET-OMat, screening and relaxations of candidate slabs, 4 runs: from 3.0 min (at most 96 atoms, 1 face) to 12 min (at most 96 atoms, 13 faces) on 16 vCPUs (AMD EPYC), summing to 25 min.", "r²SCAN+U relaxation in a fixed cell, 10 runs (spin-polarised): from 38 s (18 atoms, 80 k-points, 7 steps) to 44 min (162 atoms, 10 k-points, cell with vacuum, 14 steps) on 16 vCPUs (Intel Xeon), summing to 83 min.", "r²SCAN+U single point, 13 runs (spin-polarised): from 9 s (18 atoms, 80 k-points) to 11 min (162 atoms, 12 k-points, cell with vacuum) on 16 vCPUs (Intel Xeon), summing to 25 min.", "r²SCAN+U single point (18 atoms, 72 k-points, spin-polarised): 41 s on 4 vCPUs (Intel Xeon).", "r²SCAN+U single point with band energies, 2 runs (spin-polarised, cell with vacuum): 3.2 min (54 atoms, 42 k-points, bands at 38 k-points) and 25 min (162 atoms, 12 k-points, bands at 22 k-points) on 16 vCPUs (Intel Xeon).", "r²SCAN+U single point with band energies (18 atoms, 40 k-points, bands at 1 k-point, spin-polarised): 24 s on 4 vCPUs (Intel Xeon).", "HSE06 single point with band energies (18 atoms, 40 k-points, bands at 2 k-points, spin-polarised): 60 s on 16 vCPUs (Intel Xeon).", "HSE06 single point, unfinished (108 atoms, 6 k-points, spin-polarised, cell with vacuum): 6.3 h on 32 vCPUs (Intel Xeon).", "HSE06 single point (36 atoms, 12 k-points, spin-polarised, cell with vacuum): 15 min on 16 vCPUs (Intel Xeon).", "Together these used 248 vCPU-hours.", "These runs were for 3 cuts of its faces together."]}}